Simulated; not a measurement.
{"formula": "Zn4B6O12S", "space_group": "I-43m", "property": "thermal expansion", "method": {"name": "the quasi-harmonic approximation to first order (Grüneisen's relation), by finite displacements in r²SCAN", "program": "The DFT code for the forces and stresses, with our own scripts for the phonons and their sums", "known_error": "In our test of r²SCAN on 31 insulators without moments, mostly simple and all bonded in three dimensions, the mean coefficient near 300 K was typically 9% from the measured one, and nine in ten were within 20%."}, "notes": ["The phonons are frozen waves at one special wavevector, in a supercell of 46 atoms, with the crystal pulled and pushed by up to 0.8%.", "The modes and the stiffness are kept as at 0 K, so above 300 K a real crystal's coefficient usually rises further than these do.", "The full quasi-harmonic approximation, which lets the crystal soften as it swells and here, as a simplification, takes each frequency as a straight line in the strain, tends to overshoot in insulators.", "The listed modes are at the volume of 0 K, and their Grüneisen parameters are for pressure from all sides. A single mode's is less sure than a group's, above all at a low frequency.", "Left out are defects, melting and other changes of phase, and any anharmonicity beyond the modes' shift with strain.", "A mean coefficient is over the directions, and at one temperature unless a range is named. The bulk moduli are Reuss's bound. Those at 0 and 300 K are the static lattice's at those temperatures' volumes, so they have only the softening that comes from swelling. The modes are grouped by frequency, and their Grüneisen parameters are weighted by heat capacity. Those, the thermal pressures and any compliances are at the volume of 0 K with zero-point motion, and the mean coefficient is the thermal pressure over three times the modulus there.", "The remaining notes are on the crystal's structure and ground state.", "The gap in r²SCAN is typically 20 to 30% too narrow, by our tests."], "structure": {"cell": {"a": 7.622}, "sites": [["Zn", "8c", 0.1711, 0.1711, 0.1711], ["B", "12d", 0.25, 0.5, 0], ["O", "24g", 0.1429, 0.1429, 0.425], ["S", "2a", 0, 0, 0]], "relaxed_in": "r²SCAN", "starting_structure": "a measured one from the Crystallography Open Database"}, "values": {"mean_linear_expansion_at_300_K_1e-6_per_K": 3.2, "mean_linear_expansion_by_temperature_1e-6_per_K": {"100 K": 0.6, "200 K": 1.9, "300 K": 3.2, "400 K": 4.2, "500 K": 4.9, "700 K": 5.6, "1000 K": 6.1, "1300 K": 6.4}, "mean_linear_expansion_from_300_to_1000_K_1e-6_per_K": 5.3, "fully_quasi_harmonic_expansion_at_300_K_1e-6_per_K": 3.3, "mean_gruneisen_parameter_at_300_K": 0.74, "mean_frequency_by_third_of_the_modes_cm-1": {"lowest": 208, "middle": 548, "highest": 950}, "gruneisen_parameter_by_third_of_the_modes": {"lowest": 0.4, "middle": 1.1, "highest": 1.2}, "part_of_mean_expansion_by_third_of_the_modes_1e-6_per_K": {"lowest": 1.0, "middle": 1.6, "highest": 0.7}, "thermal_pressure_at_300_K_MPa_per_K": 1.8, "zero_point_swelling_percent_of_volume": 0.96, "volume_at_300_K_Å3_per_atom": 9.73, "density_at_300_K_g_per_cm3": 4.08, "static_bulk_modulus_GPa": 192, "bulk_modulus_at_0_K_GPa": 186, "bulk_modulus_at_300_K_GPa": 185, "heat_capacity_at_constant_pressure_at_300_K_J_per_K_mol_atoms": 14.4, "specific_heat_at_300_K_J_per_g_K": 0.601, "calculated_wavevectors": [{"at": "N", "modes_as_cm-1_and_gruneisen_parameter": [[102, -0.4], [103, -0.7], [112, 0.0], [123, 0.2], [144, 0.3], [147, 0.5], [154, 0.8], [156, 0.7], [171, 0.62], [172, 0.84], [188, 1.11], [190, -1.12], [212, 0.52], [212, 1.72], [232, -0.74], [241, 0.07], [260, -0.11], [264, -0.21], [272, 0.36], [320, 0.75], [329, 1.3], [341, 2.14], [343, 1.37], [345, 2.5], [354, 1.48], [378, 0.45], [383, 1.47], [404, 0.76], [416, 0.98], [473, 0.99], [492, 0.67], [504, 1.31], [516, 0.76], [521, 1.2], [539, 0.97], [554, 0.27], [574, 0.83], [588, 1.27], [660, 0.64], [672, 1.2], [688, 1.05], [690, 0.78], [695, 0.89], [716, 0.85], [717, 1.3], [730, 1.02], [779, 0.69], [786, 0.81], [846, 0.92], [855, 1.74], [857, 1.73], [862, 1.76], [864, 1.44], [876, 1.8], [877, 1.78], [887, 1.24], [897, 0.93], [961, 0.96], [963, 0.97], [970, 0.92], [994, 0.98], [1028, 1.05], [1040, 1.07], [1058, 1.03], [1058, 0.88], [1071, 0.96], [1077, 1.04], [1091, 1.03], [1150, 0.92]]}]}, "measured": ["Measured: volume 9.67 Å³/atom (100 K, diffraction).", "Measured: volume 9.68 Å³/atom (300 K, diffraction).", "Measured: volume 9.68 Å³/atom (140 K, diffraction)."], "ground_state": {"method": "r²SCAN", "program": "dft", "energy_above_hull_meV_per_atom": 0, "magnetic_order": "none"}, "notes_on_the_results": {"notes": ["As a check, another set that samples the zone more coarsely (one special wavevector, in a supercell of 46 atoms) gives a mean coefficient of 3.3 × 10⁻⁶/K and a mean Grüneisen parameter of 0.74, both at 300 K. Both sets were chosen by the learned potentials PET-OMAD and PET-MAD, which give 3.4 and 3.6 × 10⁻⁶/K for the mean coefficient at 300 K, on structures that the potentials relaxed and DFT didn't.", "In the coarser set of wavevectors, the Grüneisen parameters of the groups of modes differ by up to 0.17, and their mean frequencies by up to 3%.", "Modes with a negative Grüneisen parameter cancel 9% of what the rest adds to the mean coefficient. In the coarser set that share is 5%.", "In DFT the crystal has no imaginary mode at the wavevectors that were calculated for these numbers, near the volume that zero-point motion gives it. It is stable throughout the zone in the learned potentials PET-OMAD, PET-MAD and PET-OMat, on structures that the potentials relaxed and DFT didn't.", "A separate calculation of its harmonic spectrum, by frozen waves, found no imaginary mode at its own wavevectors."]}, "run_times": {"this_property": ["The learned potential PET-OMAD, relaxation, and quasi-harmonic phonons in supercells (23-atom unit cell): 3.1 min on 4 vCPUs (AMD EPYC).", "The learned potential PET-MAD, relaxation, and quasi-harmonic phonons in supercells (23-atom unit cell): 4.9 min on 4 vCPUs (AMD EPYC).", "The learned potential PET-OMat, relaxation, and quasi-harmonic phonons in supercells (23-atom unit cell): 3.0 min on 4 vCPUs (AMD EPYC).", "r²SCAN single point, 12 runs (23 atoms, 5×5×5 k-mesh): 9 to 12 s each on 4 vCPUs (AMD EPYC), summing to 2.0 min.", "r²SCAN single point, 48 runs (46 atoms): from 8 s (24 k-points) to 18 s (3×3×3 k-mesh) on 16 vCPUs (AMD EPYC), summing to 11 min.", "Together these used 3.7 vCPU-hours."]}}